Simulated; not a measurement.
{"formula": "Cs2SiAs2", "space_group": "Ibam", "property": "spin–orbit splittings at the band edges", "method": {"name": "r²SCAN with spin–orbit coupling", "program": "dft", "known_error": "In our tests on 11 semiconductors with no atom heavier than tellurium, r²SCAN's split-off energies were typically 5% under the measured ones (in Carrier and Wei, arXiv:cond-mat/0403409), while its gaps are usually too narrow, and its spin splittings have had only one test against measurement (Sakano et al., arXiv:1205.3005)."}, "notes": ["The bands, and so the gap, were made self-consistent with spin–orbit coupling, with no atom moved.", "The crystal has an inversion, which with time reversal keeps every level twofold, so no band's spins are split.", "Coordinates of k are in the reciprocal axes of the conventional cell.", "The remaining notes are on the crystal's structure and ground state.", "The gap in r²SCAN+rVV10 is typically 20 to 30% too narrow, by our tests."], "values": {"r²SCAN_gap_without_the_coupling_eV": 1.43, "r²SCAN_gap_with_the_coupling_eV": 1.43, "valence_top_at": "zone-boundary point k = (0, 1, 0)", "conduction_bottom_at": "near k = (0.3, 0, 0.41)", "valence_spin_splitting_meV": 0, "valence_spin_splitting_coefficient_α_eV_Å": 0, "conduction_spin_splitting_meV": 0, "conduction_spin_splitting_coefficient_α_eV_Å": 0}, "structure": {"cell": {"a": 7.541, "b": 14.45, "c": 6.416}, "sites": [["Cs", "8j", 0.163, 0.3531, 0], ["Si", "4a", 0, 0, 0.25], ["As", "8j", 0.1563, 0.0911, 0]], "relaxed_in": "r²SCAN+rVV10", "starting_structure": "a measured one from the Crystallography Open Database"}, "ground_state": {"method": "r²SCAN+rVV10", "program": "dft", "energy_above_hull_meV_per_atom": 0, "magnetic_order": "none"}, "notes_on_the_results": {"notes": ["Without the coupling, neither edge is a threefold level that lies clear of the other bands, so no split-off energy is given."]}, "run_times": {"this_property": ["r²SCAN single point, 2 runs (10 atoms): 4 s (32 k-points) and 8 s (120 k-points) on 4 vCPUs (AMD EPYC).", "r²SCAN single point with band energies, 2 runs (10 atoms, 32 k-points): 9 s (bands at 38 k-points) and 14 s (bands at 61 k-points) on 4 vCPUs (AMD EPYC).", "r²SCAN+SOC single point with band energies (10 atoms, 32 k-points, with a search for the band edges): 4.0 min on 16 vCPUs (AMD EPYC).", "Together these used 67 vCPU-minutes."]}}